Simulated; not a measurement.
{"formula": "Ag", "space_group": "Fm-3m", "property": "relaxed structure and ground state", "method": {"name": "r²SCANh", "program": "dft", "in_general": "The crystal is relaxed with density functional theory in a plane-wave PAW code, using r²SCANh, a hybrid of r²SCAN with a tenth of exact exchange, with spin. DFT starts from a learned potential's guess (PET-MAD or PET-OMat) where that lies near the starting structure, and from the starting structure too where the guess goes far. A few collinear magnetic orders are tried wherever a moment survives, and the relaxation keeps the starting symmetry unless such an order lowers it. All this is at 0 K, for perfectly ordered crystals, without zero-point energy, spin–orbit coupling, a Hubbard U or long-range dispersion forces. Here r²SCAN relaxes each crystal first and searches its magnetic orders. r²SCANh then relaxes it again on a coarser k-mesh, and its energy is corrected to the usual mesh by the change that r²SCAN shows between the two. That leaves an error of about 2 meV per atom in an insulator, and up to 20 in a metal. Where both functionals give a crystal no moments and a gap of over 0.15 eV, and r²SCAN shows that the coarser mesh displaces its structure, that is corrected in the same way."}, "notes": ["r²SCANh began from r²SCAN's result, and ran on a coarser k-mesh. Its energy is corrected to the usual mesh by the change that r²SCAN shows between the two, which in a metal leaves it uncertain by 5 to 20 meV per atom."], "structure": {"cell": {"a": 4.109}, "sites": [["Ag", "4a", 0, 0, 0]], "relaxed_in": "r²SCANh", "starting_structure": "a measured one from the Crystallography Open Database", "before_relaxation": {"space_group": "Fm-3m", "cell": {"a": 4.086}, "sites": [["Ag", "4a", 0, 0, 0]]}}, "values": {"volume_Å3_per_atom": 17.34, "density_g_per_cm3": 10.33, "formation_energy_eV_per_atom": 0.0, "band_gap_eV": 0.0, "magnetic_order": "none"}, "measured": ["Measured at 293 K: a = 4.086 Å (Suh et al., Journal of Materials Science, 1988; COD 9013045). The relaxed volume is 1.7% larger."], "notes_on_the_results": {"notes": ["Relaxed Ag: space group Fm-3m, 1 atom in the primitive cell, 17.34 Å³ per atom, 10.33 g/cm³", "Neighbours: Ag has 12 Ag at 2.91 Å [cuboctahedron].", "Formation energy: 0.000 eV per atom, from fcc Ag (space group Fm-3m).", "Magnetism: no moments. No lower state with moments came from a search in r²SCAN.", "r²SCAN had relaxed the crystal to 17.30 Å³ per atom.", "Band gap (r²SCANh): none, so it is a metal."]}, "run_times": {"this_calculation": ["r²SCAN single point, 5 runs (1 atom): from 1 s (8×8×8 k-mesh, spin-polarised) to 3 s (15×15×15 k-mesh, spin-polarised, light settings) on 4 vCPUs, summing to 8 s.", "r²SCAN relaxation, 2 runs (1 atom, 4 steps): 6 s (17×17×17 k-mesh) and 6 s (23×23×23 k-mesh) on 4 vCPUs (Intel Xeon).", "r²SCANh relaxation (1 atom, 14×14×14 k-mesh, 4 steps): 43 s on 16 vCPUs (AMD EPYC).", "Together these used 13 vCPU-minutes."]}}